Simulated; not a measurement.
{"what": "One He atom of 25 eV hits bare W(100), along the normal, as an ion from a plasma would", "aimed_at": "point 17 of an evenly scattered sequence", "series": "Other records change one of the energy, the projectile, the angle, the aim and the surface.", "method": "Born–Oppenheimer dynamics on r²SCAN forces from plane-wave PAW DFT in VASP, at a cutoff of 400 eV, with the PAW files W_sv_GW and He_GW, one k-point off Γ, Gaussian smearing of 0.2 eV and no dipole correction. Our script moved the atoms by velocity Verlet, with a varying time step. The slab was relaxed in r²SCAN, to forces of 0.04 eV/Å, and starts at rest, with no thermal or zero-point motion. The He arrives as a neutral atom with 25 eV far from the surface, and stands for an ion that has been neutralised on its way in. The atoms at the slab's back are on weak springs, with friction and a mass of at least 16 daltons, so that they take up the shock as a deep solid would. Atoms over 3.6 Å to the side of the first contact have a weaker friction, which takes up what would have spread sideways, unless the projectile has touched them or they're off their sites. Spin-polarised states are tried as atoms come loose, but only for H and for those with two or more unpaired electrons when free, and not always for fast ones, which can be taken out from 1 Å beyond a bond's length. If a trial's state is lower, and the atom or group that gains the moment is loose, that gets the difference back as motion, having been pulled back by too high a state. Otherwise the difference is lost. Whatever comes clear of the slab is taken out of the cell, and its energy is corrected for the rest of its way by calculating it and the slab apart. The run ends 60 fs after the last atom had 1 eV or was on its way out, or at a limit of time or steps. It goes on for up to 510 fs after the hardest collision while a halogen, or a projectile heavier than He, is driven in and most of the energy is potential, since it may then rebound. This one first stopped at 401 fs, and was continued in case a displaced atom had been slow only at its turning point. If a bond has changed, an atom other than H is over 2 Å from its place, or the slab has gained or lost an atom, it's then relaxed with its back held, which is a sudden quench.", "surface": "The slab was cut from the bulk crystal, with 7 atomic layers. The lowest 2 are held at the bulk's places. The cell is narrower than the usual one, in which the electrons converged too slowly. That should matter little, since He of this energy hardly moves W. For this impact it was thickened by 1.6 Å of its crystal. The cell is W₆₄, over 80 Å², and 11.1 Å thick. Here only 8 atoms count as its back, and the rest are free. In r²SCAN its top layer relaxed into the c(2×2) zigzag, with its atoms 0.28 Å to either side of their ideal places.", "known_errors": "This is one trajectory, and no yield or mean. The first collision changes smoothly with the aim and the energy, but what leaves and what damage stays can change wholly with a shift of a few tenths of an Å, as a real surface's vibrations would bring. The surface is undamaged, where one under a plasma is soon disordered. The electrons stay in their ground state, so an ion's neutralisation energy and any heating of the electrons are left out. Along the part of its path that lies no more than 1 Å outside the slab, Lindhard and Scharff's formula puts the projectile's loss to them at 5.8 eV (23% of its energy), which is only a rough guide for so slow an atom. The usual cells' sizes and frictions were tested with the learned potential NEP89 and a ZBL repulsion, on 780 impacts of Ar at 25 to 75 eV on 13 surfaces, against cells of about 800 to 1,500 atoms, which for the amorphous ones were wider but no deeper. The projectile's fate was the same in 97%, and the energy that it kept differed by a mean 0.4% of the impact's. Where either cell lost an atom off its top, both lost as many in about 70%. The counts of broken bonds differed by 28% of their mean. In r²SCAN this method passed our check against measured scattering and trapping of noble gases on Pt and W, which doesn't test damage or sputtering. For Xe of 4 to 14 eV on Pt(111), the 89 of 96 trajectories that left at the measured angles lost a mean 47% of their energy, against 53% measured at 800 K (Rettner, Barker and Bethune, Phys. Rev. Lett. 67, 2183 (1991), read off a later replot). Their mean error was 11% of the loss, and 34% of its larger changes, of which 94% had the right sign. That met the mark that we had set beforehand. Of He atoms of 8, 15 and 25 eV on W(100), in a narrower cell of 64 atoms with the c(2×2) reconstruction, 0 of 32, 4 of 32, 9 of 32 weren't reflected, which a thin slab and a short run overstate, against 1%, 6%, 20% measured (van Gorkum and Kornelsen, Radiat. Eff. 52, 25 (1980)). That met the mark that we had set beforehand.", "doubts": ["Some of these results are doubtful; see the notes after them."], "depths": "Depths count down from the host's top, which is the highest atom of its own elements in the slab at rest, outside any loose molecule, and are negative above that. Bonds are judged by distance.", "first_atoms_near_the_line_of_flight_in_r²SCAN": [{"atom": "W", "depth_Å": 0.0, "off_the_line_by_Å": 1.81, "bonded_to": "9 W", "its_shortest_bond_Å": 2.49, "Bader_charge_e": -0.11}, {"atom": "W", "depth_Å": 0.0, "off_the_line_by_Å": 1.89, "bonded_to": "9 W", "its_shortest_bond_Å": 2.49, "Bader_charge_e": -0.11}, {"atom": "W", "depth_Å": 1.5, "off_the_line_by_Å": 1.13, "bonded_to": "13 W", "its_shortest_bond_Å": 2.49, "Bader_charge_e": 0.07}, {"atom": "W", "depth_Å": 1.5, "off_the_line_by_Å": 1.98, "bonded_to": "13 W", "its_shortest_bond_Å": 2.49, "Bader_charge_e": 0.07}], "outcome_in_r²SCAN": "The He is reflected, and keeps 7.16 eV (28.7% of its energy). Nothing else leaves within 539 fs. Once relaxed, atoms of the slab that have moved by over 1 Å: 1 W (it began level with the host's top). The furthest move is 2.78 Å. Bonds between its remaining atoms that are broken: 6 W–W. New ones: 1 W–W (2.47 Å).", "the_trajectory_in_r²SCAN": {"fs": 539, "steps": 331, "the_projectile's_greatest_depth_Å": 4.27, "its_closest_approaches_Å": {"W": 1.02}, "what_came_clear": [{"what": "He", "through": "the top", "clear_after_fs": 169, "kinetic_energy_far_away_eV": 7.16, "degrees_from_the_normal": 18, "turned_by_degrees": 162, "cost_of_the_rest_of_its_way_when_taken_out_eV": -0.01}], "greatest_kinetic_energy_of_one_of_the_slab's_atoms_eV": {"W": {"in_the_trajectory": 1.87, "from_a_head-on_collision_of_two_free_atoms": 2.09}}, "where_the_energy_is_at_the_end_eV": {"the_motion_of_all_that_left": 7.16, "the_motion_of_all_that_stayed": 3.78, "potential_energy": 6.36, "taken_up_by_friction": 8.14, "lost_by_the_total's_error": -0.45}, "some_steps": {"columns": ["fs", "the projectile's depth, Å", "its kinetic energy, eV", "its nearest atom, Å", "the slab's kinetic energy, eV", "the potential energy, eV"], "rows": [[0.4, -3.02, 24.94, "W 3.52", 0.0, 0.06], [2.3, -2.37, 24.81, "W 2.98", 0.0, 0.19], [4.1, -1.72, 24.49, "W 2.50", 0.0, 0.51], [6.0, -1.07, 23.79, "W 2.10", 0.0, 1.2], [8.0, -0.42, 22.24, "W 1.86", 0.0, 2.76], [10.0, 0.22, 20.11, "W 1.71", 0.01, 4.89], [12.2, 0.87, 16.38, "W 1.33", 0.04, 8.61], [14.5, 1.48, 16.43, "W 1.39", 0.2, 8.37], [24.6, 3.88, 0.74, "W 1.02", 0.93, 23.55], [38.6, 3.09, 13.85, "W 1.64", 3.65, 7.7], [75.2, 3.9, 6.3, "W 1.33", 4.35, 14.64], [122.8, 1.69, 1.81, "W 1.45", 5.34, 17.82], [169.1, -3.48, 7.15, "W 3.92", 9.06, 8.09], [214.8, null, null, null, 6.77, 9.34], [508.8, null, null, null, 4.23, 6.44]]}}, "the_hardest_collision": {"about": "The step with the greatest force on the projectile, before anything had left. Its potential energy counts from the slab at rest and the projectile far away, and is a single point in each method on r²SCAN's structures. ", "fs": 24.6, "depth_Å": 3.88, "nearest_atom": "W", "distance_Å": 1.02, "r²SCAN_force_eV_per_Å": 90.3, "the_projectile's_kinetic_energy_eV": 0.74, "potential_energy_eV": {"r²SCAN": 23.57, "r²SCAN+rVV10": 23.5, "PBEsol": 22.96, "RPBE": 24.01}, "the_methods'_spread": "1.05 eV, which is 4% of the impact's energy"}, "afterwards": {"about": "The slab was relaxed in r²SCAN to forces of 0.07 eV/Å, which can leave a few tenths of an eV of strain. The lasting energy is that of this slab, and of each atom or group that was taken out, relaxed and at rest, over the untouched slab's and the free projectile's. The other methods' are single points on r²SCAN's structures. One k-point couples the damage to its periodic images, so each method's value includes +0.05 eV, by which a shifted 2×2 mesh changes r²SCAN's on the same structures.", "lasting_energy_eV (negative is downhill)": {"r²SCAN": 1.59, "r²SCAN+rVV10": 1.69, "PBEsol": 1.48, "RPBE": 1.29}, "methods_on_its_sign": "they agree", "starting_places_with_no_like_atom_within_1_Å": "1 W", "the_furthest_moves_of_over_1_Å": ["W from 1.49 -1.16 0.00 to 3.91 -0.85 1.32"]}, "starting_structure": {"about": "36 atoms at and beneath the first contact, relaxed in r²SCAN. All places are in Cartesian Å, with x and y from the aim, and z from the host's top. The line of flight crosses x = y = 0 at z = 2.00.", "cell": [[0.0, 8.942, 0.0], [-8.942, -4.471, 0.0], [0.0, 0.0, 25.1]], "atoms": ["W -0.77 1.63 0.00", "W 1.49 -1.16 0.00", "W -0.77 -2.84 0.00", "W -2.98 -1.16 0.00", "W 1.49 3.32 0.00", "W 3.70 1.64 0.00", "W -2.98 3.31 0.00", "W 3.70 -2.83 0.00", "W -0.76 -0.84 -1.50", "W 1.48 1.32 -1.50", "W -2.99 1.32 -1.50", "W 1.48 -3.15 -1.50", "W -0.76 3.63 -1.50", "W 3.71 -0.84 -1.50", "W -2.99 -3.15 -1.50", "W 3.71 3.63 -1.50", "W -0.76 1.37 -3.10", "W 1.48 -0.89 -3.10", "W -2.99 -0.89 -3.10", "W -0.76 -3.10 -3.10", "W 1.48 3.58 -3.10", "W 3.72 1.37 -3.10", "W -2.99 3.58 -3.10", "W 3.71 -3.10 -3.10", "W -0.75 -0.87 -4.66", "W 1.49 1.36 -4.66", "W -2.98 1.36 -4.66", "W 1.49 -3.11 -4.66", "W -0.75 3.60 -4.66", "W 3.72 -0.87 -4.66", "W -2.98 -3.11 -4.66", "W 3.72 3.60 -4.66", "W -0.75 1.36 -6.27", "W 1.49 -0.87 -6.27", "W -2.98 -0.87 -6.27", "W -0.75 -3.11 -6.27"]}, "notes_on_the_results": {"doubts": ["The total energy rose by up to 0.59 eV (2% of the impact's energy)."]}, "run_times": ["r²SCAN relaxation in VASP, 3 runs (64 atoms): 2,251 to 3,655 s each on 32 vCPUs (AMD EPYC).", "single points of a free atom or molecule in VASP, in several spin states (r²SCAN) (1 atoms): 33 s on 16 vCPUs (AMD EPYC).", "a leg of a r²SCAN trajectory in VASP, 3 runs (65 atoms): 1,306 to 12,075 s each on 32 vCPUs (AMD EPYC, Intel Xeon).", "r²SCAN relaxation in VASP, after an impact, 2 runs (64 atoms): 1,649 to 4,430 s each on 32 vCPUs (AMD EPYC, Intel Xeon).", "single points in VASP (r²SCAN, r²SCAN+rVV10, PBEsol, RPBE), 3 runs (64 to 65 atoms): 695 to 1,292 s each on 32 vCPUs (Intel Xeon).", "single points of a free atom or molecule in VASP, in several spin states (r²SCAN, r²SCAN+rVV10, PBEsol, RPBE) (1 atoms): 79 s on 16 vCPUs (AMD EPYC).", "single point in VASP (r²SCAN), 2 runs (64 atoms): 1,323 to 1,677 s each on 32 vCPUs (Intel Xeon).", "r²SCAN single point in VASP, with Bader's charges by critic2 (64 atoms): 726 s on 32 vCPUs (Intel Xeon)."]}